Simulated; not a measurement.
{"formula": "Mg2TeSe", "space_group": "R3m", "property": "Raman spectrum", "method": {"name": "harmonic modes at Γ, from force constants by displacements in r²SCAN+rVV10, and Born charges and Raman tensors by perturbation theory in r²SCAN, with Placzek's formula for a powder's areas at 532 nm and 300 K, off resonance", "program": "The DFT code, with our own scripts for the modes, their symmetries and their areas", "known_error": "In our tests on 40 insulators, half of 110 measured Raman lines were met within 1.4%, and nine in ten within 7%; the line of largest area was the one that is measured strongest in 8 of 10 crystals (whose spectra we took from memory), and no efficiency was set against a measured one."}, "notes": ["Strongest means of largest area. Widths aren't calculated, and a narrow line may stand taller.", "Only a few kinds of bond are examined in naming a mode's motion, so it may also stretch others.", "Stability away from Γ wasn't calculated.", "The values leave out spin–orbit coupling.", "The remaining notes are on the crystal's structure and ground state.", "The gap in r²SCAN+rVV10 is typically 20 to 30% too narrow, by our tests.", "With spin–orbit coupling a gap in r²SCAN+rVV10 is usually too narrow, so it needn't be nearer the real one than the gap without."], "caution": "Some of these results are doubtful; see the notes after them.", "structure": {"cell": {"a": 4.368, "c": 21.47}, "sites": [["Mg", "3a", 0, 0, 0], ["Mg", "3a", 0, 0, 0.4874], ["Te", "3a", 0, 0, 0.617], ["Se", "3a", 0, 0, 0.1196]], "relaxed_in": "r²SCAN+rVV10", "starting_structure": "a calculated one from the Materials Project"}, "values": {"lines_allowed_by_symmetry": 6, "strongest_line_cm-1": 145, "strongest_line_percent_of_area": 42, "strongest_line_efficiency_1e-9_per_cm_per_sr": 53, "total_efficiency_1e-9_per_cm_per_sr": 130, "lines": [{"frequency_cm-1": 48, "symmetry": "E", "area_percent_of_strongest": null, "kinetic_energy_and_motion": "Se 45%, Te 35%, Mg 20%"}, {"frequency_cm-1": 145, "symmetry": "A1", "area_percent_of_strongest": 100, "kinetic_energy_and_motion": "Se 55%, Te 42%"}, {"frequency_cm-1": 245, "symmetry": "E", "area_percent_of_strongest": 31, "kinetic_energy_and_motion": "Mg 76%, Se 24%; stretches Mg–Se"}, {"frequency_cm-1": 251, "symmetry": "A1", "area_percent_of_strongest": 28, "kinetic_energy_and_motion": "Mg 85%; stretches Mg–Te"}, {"frequency_cm-1": 259, "symmetry": "E", "area_percent_of_strongest": 32, "kinetic_energy_and_motion": "Mg 85%; stretches Mg–Te"}, {"frequency_cm-1": 304, "symmetry": "A1", "area_percent_of_strongest": 46, "kinetic_energy_and_motion": "Mg 93%; stretches Mg–Se"}], "optical_modes_by_where_symmetry_allows_them": {"Raman and infrared": "3A1 + 3E"}, "mean_electronic_permittivity": 4.67}, "ground_state": {"method": "r²SCAN+rVV10", "program": "dft", "energy_above_hull_meV_per_atom": 38, "magnetic_order": "none"}, "notes_on_the_results": {"notes": ["Its lines under 50 cm⁻¹ aren't counted among the strongest, in the shares or in the efficiencies. They lie close to the laser's own line, and their areas go nearly as the inverse square of an unsure frequency. As calculated, and in percent of the strongest line above 50 cm⁻¹, the area is 16 at 48 cm⁻¹.", "In the vibration at 145 cm⁻¹, with the largest move of an atom taken as 0.1 Å, the first-order changes of length include −0.03 to +0.06 Å for Mg–Se (2.57 to 2.63 Å long, and changing most at 2.57) and −0.06 to +0.04 Å for Mg–Te (2.74 to 2.78 Å long, and changing most at 2.78).", "For the three strongest lines above 50 cm⁻¹, the sites with at least 15% of the kinetic energy are: Se (55%) and Te (42%) in the A1 line at 145 cm⁻¹; Mg1 (81%) in the A1 line at 304 cm⁻¹; Mg1 (84%) in the E line at 259 cm⁻¹. An element's sites are numbered in the structure's order.", "With a least direct gap of only 2.35 eV in r²SCAN+rVV10, the Raman strengths are rough, and in our test a gap of 1.2 eV gave ZnO the wrong strongest line. They grow fast as a gap narrows, so any error in the gap shows in them, and a laser of 2.33 eV that is near the real gap, or above it, gives other strengths, by resonance.", "Polar modes are given at their transverse frequencies, with only the Raman area that is scattered within about 15 cm⁻¹ of those. Their longitudinal and oblique waves scatter at other frequencies, up to 329 cm⁻¹, and are left out of the lines, the total and the shares.", "The remaining notes are on the crystal's structure and ground state.", "Another structure of this formula, one from Alexandria in space group I-42d, lies 16 meV per atom below the crystal."]}, "run_times": {"this_property": ["r²SCAN+rVV10 finite-difference Γ-point phonons with their ground state (4 atoms, 108 k-points): 34 s on 4 vCPUs (AMD EPYC).", "r²SCAN DFPT permittivity and Born charges with their ground state (4 atoms, 108 k-points, further k-points of its own for the field's response): 17 s on 4 vCPUs (AMD EPYC 9R45).", "r²SCAN DFPT Raman tensors and χ⁽²⁾ with their ground state (4 atoms, 6×6×6 k-mesh, 9×9×9 k-mesh for the density and further k-points of its own for the field's response): 66 s on 16 vCPUs (AMD EPYC).", "Together these used 21 vCPU-minutes."]}}